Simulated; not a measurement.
{"formula": "CrMoF6", "space_group": "R-3", "property": "surface energy and band edges", "of": {"face": "(1 0 -1 4)", "termination": "F, with F at 0.74 Å and CrMoF2 at 1.79 Å beneath it as cut"}, "method": {"name": "r²SCAN+U (U = 1 eV on Cr and 2.7 eV on Mo) on a slab, with HSE06 for the band edges that are marked so", "program": "dft", "known_error": "Magnets with a gap are untested, and on ten faces of other crystals ionisation energies were on average 0.8 eV too low in r²SCAN and 0.4 eV off in HSE06, and up to 1.7 and 1.1 too low. No slab in those tests had a U."}, "notes": ["The slab was started in the crystal's magnetic order, and no other was tried at the face.", "The band edges are the crystal's own, and leave out the face's states in the gap.", "The moments are sizes, for each element's outermost atoms, however deep those lie. Each is within a sphere whose radius is about 0.4 of its atom's shortest bond, so a change in that bond at the face changes the value by that alone.", "The cut isn't flat, but goes round some atoms.", "The cut breaks 10.6 Cr–F (1.91 Å) bonds per nm², for the two new faces together.", "With a U, the d or f electrons at a face may have several states, and no other was sought.", "The slab is bare and stoichiometric. A learned potential (PET-OMat) chose its cut and starting positions, from which r²SCAN+U relaxed it, with its middle held. A reconstruction may have been missed.", "The remaining notes are on the crystal's structure and ground state.", "The gap in r²SCAN+U may be too narrow, but a U on Mo or W can also open a gap in a crystal that is really a metal.", "r²SCAN+U can choose the wrong magnetic order, or give one to a crystal that really has none."], "structure": {"cell": {"a": 5.067, "c": 13.883}, "sites": [["Cr", "3a", 0, 0, 0], ["Mo", "3b", 0, 0, 0.5], ["F", "18f", 0.0156, 0.3725, 0.7467]], "relaxed_in": "r²SCAN+U (U = 1 eV on Cr and 2.7 eV on Mo)", "starting_structure": "a calculated one from the Materials Project", "slab": {"atoms": 48, "thickness_A": 16.3, "surface_cell": {"a": 5.07, "b": 7.46, "gamma": 90.0}}}, "values": {"surface_energy_J_per_m2": 1.29, "ionisation_energy_eV": 7.21, "electron_affinity_eV": 4.14, "ionisation_energy_hse06_eV": 6.88, "electron_affinity_hse06_eV": 3.69, "gap_at_face_eV": 1.0, "filled_surface_states_above_valence_top_eV": 1.34, "empty_surface_states_below_conduction_bottom_eV": 0.73, "tensile_surface_stress_averaged_over_directions_N_per_m": -0.3, "outer_atoms_move_out_from_slab_middle_A": {"F": -0.19}, "moment_within_spheres_of_topmost_atoms_μB": {"Cr": 3.03, "Mo": 0.99}, "their_moment_within_spheres_in_the_crystal_μB": {"Cr": 2.38, "Mo": 1.75}}, "ground_state": {"method": "r²SCAN+U", "program": "dft", "energy_above_hull_meV_per_atom": 0, "magnetic_order": "ferrimagnetic"}, "notes_on_the_results": {"notes": ["The remaining notes are on the crystal's structure and ground state.", "The crystal's relaxation began in space group P-1 with 8 atoms in the primitive cell, and ended within 0.03 Å of the higher symmetry of space group R-3."]}, "run_times": {"this_property": ["The learned potential PET-OMat, first guess at the structure, which DFT may not use (8 atoms): 9 s on 4 vCPUs (AMD EPYC).", "The learned potential PET-OMat, screening and relaxations of candidate slabs, 3 runs (at most 96 atoms): from 77 s (1 face) to 8.2 min (14 faces) on 16 vCPUs (AMD EPYC), summing to 11 min.", "r²SCAN+U relaxation in a fixed cell, 8 runs (spin-polarised, cell with vacuum): from 12 s (24 atoms, 12 k-points, 5 steps) to 1.8 min (32 atoms, 12 k-points, 6 steps) on 16 vCPUs, summing to 7.0 min.", "r²SCAN+U single point, 14 runs (spin-polarised): from 6 s (24 atoms, 9 k-points, cell with vacuum) to 1.7 min (40 atoms, 24 k-points, cell with vacuum) on 16 vCPUs, summing to 8.9 min.", "r²SCAN+U single point, 2 runs (8 atoms, spin-polarised): 15 s (108 k-points) and 16 s (112 k-points) on 4 vCPUs (Intel Xeon).", "r²SCAN+U single point with band energies, 4 runs (spin-polarised, cell with vacuum): from 41 s (40 atoms, 16 k-points, bands at 38 k-points) to 3.3 min (56 atoms, 24 k-points, bands at 29 k-points) on 16 vCPUs, summing to 7.1 min.", "r²SCAN+U single point with band energies, 2 runs (8 atoms, bands at 1 k-point, spin-polarised): 9 s (4×4×4 k-mesh) and 12 s (60 k-points) on 4 vCPUs (Intel Xeon).", "HSE06 single point with band energies (8 atoms, 60 k-points, bands at 4 k-points, spin-polarised): 16 s on 16 vCPUs (AMD EPYC).", "PBEsol+U single point (8 atoms, 3×3×3 k-mesh, spin-polarised): 7 s on 4 vCPUs (AMD EPYC).", "HSE06 single point (8 atoms, 60 k-points, spin-polarised): 67 s on 16 vCPUs (AMD EPYC).", "HSE06 single point, 4 runs (spin-polarised, cell with vacuum): from 63 s (24 atoms, 9 k-points) to 3.0 min (40 atoms, 9 k-points) on 16 vCPUs, summing to 7.1 min.", "Together these used 11 vCPU-hours.", "These runs were for 4 cuts of its faces together."]}}